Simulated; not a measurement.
{"formula": "AgZnSn", "space_group": "C2/m", "property": "relaxed structure and formation energy", "method": {"name": "r²SCAN", "program": "dft", "known_error": "On alloys and other crystals with few anions or none in our tests, it missed measured formation enthalpies by 0.05 eV per atom and volumes by 1.5% on average. Its competing phases and elements may have used any of our builds. Put on one zero, their energies agreed within 0.13 meV per atom in nine of ten, but about one magnetic run in fifty ended in another state."}, "notes": ["A learned potential took the relaxation's first steps, and DFT finished it. No distortion of lower symmetry was looked for, except any that an order of spins or orbitals brings, so the crystal may be unstable against one.", "The values with spin–orbit coupling rest on a further run, with no atom moved. All the others leave it out.", "The hull is built from a list of measured and predicted phases of these elements, in the same method. Most of those were relaxed by a learned potential and then loosely by DFT, which in a few left the potential's cell as it was.", "In our tests the cohesive energies of 22 transition metals missed by 0.4 eV per atom on average, and a compound carries its elements' errors in proportion.", "The states at the Fermi level are averaged over about 0.1 eV.", "The formation energy is relative to fcc Ag, hcp Zn and grey Sn.", "Our list of phases has no other structure of this formula, so none was compared.", "r²SCAN puts grey tin, the reference for Sn, about 0.1 eV per atom too far below white tin, the metal (against the real difference in Mehl et al., arXiv:2010.07168). So a metal's formation energy can be about 0.1 eV too high for each Sn atom, as our fit to measured intermetallics also finds, with a wide scatter. That changes its energy above the hull only where elemental Sn is a competing phase."], "structure": {"cell": {"a": 9.062, "b": 4.215, "c": 6.637, "beta": 107.83}, "sites": [["Ag", "4i", 0.1181, 0, 0.4086], ["Zn", "4i", 0.3983, 0, 0.3096], ["Sn", "4i", 0.327, 0, 0.8598]], "relaxed_in": "r²SCAN", "before_relaxation": {"source": "a calculated one from the Alexandria database", "space_group": "C2/m", "cell": {"a": 9.155, "b": 4.131, "c": 6.911, "beta": 106.04}, "sites": [["Ag", "4i", 0.1231, 0, 0.4142], ["Zn", "4i", 0.4027, 0, 0.3126], ["Sn", "4i", 0.3287, 0, 0.8648]]}}, "values": {"formation_energy_eV_per_atom": 0.095, "energy_above_hull_meV_per_atom": 127, "cohesive_energy_eV_per_atom": 2.44, "band_gap_eV": 0.0, "states_at_fermi_level_per_eV_per_atom": 0.29, "unenhanced_sommerfeld_coefficient_mJ_per_K2_per_mol_of_atoms": 0.67, "density_g_per_cm3": 8.04, "volume_Å3_per_atom": 20.11, "magnetic_order": "none", "formation_energy_with_spin_orbit_eV_per_atom": 0.096, "band_gap_with_spin_orbit_eV": 0.0, "states_at_fermi_level_with_spin_orbit_per_eV_per_atom": 0.29, "dimensions_of_bonding": 3, "is_polar": false, "nearest_neighbours_Å": {"Zn–Zn": 2.63, "Ag–Ag": 2.76, "Zn–Sn": 2.85}, "neighbours": {"Ag": "3 Ag (1 at 2.76 and 2 at 3.14 Å), 5 Zn (1 at 2.81, 2 at 2.84 and 2 at 2.85 Å) and 3 Sn (2 at 2.90 and 1 at 3.01 Å)", "Zn": "1 Zn at 2.63 Å, 5 Ag (1 at 2.81, 2 at 2.84 and 2 at 2.85 Å) and 4 Sn (1 at 2.85, 2 at 2.91 and 1 at 3.03 Å)", "Sn": "4 Zn (1 at 2.85, 2 at 2.91 and 1 at 3.03 Å), 3 Ag (2 at 2.90 and 1 at 3.01 Å) and 3 Sn (1 at 3.12 and 2 at 3.38 Å)"}, "lowest_mixture_of_other_formulas": [{"formula": "Ag6Zn7", "space_group": "R-3m", "share_of_atoms": 0.542, "formation_energy_eV_per_atom": -0.052, "structure_is_from": "Alexandria"}, {"formula": "Sn", "share_of_atoms": 0.333}, {"formula": "Ag2Zn", "space_group": "P-62m", "share_of_atoms": 0.125, "formation_energy_eV_per_atom": -0.038, "structure_is_from": "Alexandria"}], "energy_above_that_mixture_meV_per_atom": 127}, "notes_on_the_results": {"notes": ["No lower state came from starting with parallel spins."]}, "run_times": {"relaxation_and_ground_state": ["The learned potential PET-MAD, first guess at the structure, which DFT may not use (6 atoms): 12 s on 4 vCPUs (Intel Xeon).", "r²SCAN single point, 5 runs (6 atoms): from 10 s (72 k-points, spin-polarised) to 38 s (810 k-points) on 4 vCPUs (Intel Xeon), summing to 1.8 min.", "r²SCAN relaxation (6 atoms, 384 k-points, 6 steps): 15 s on 16 vCPUs (Intel Xeon).", "r²SCAN single point with band energies (6 atoms, 400 k-points, bands at 533 k-points): 19 s on 16 vCPUs (Intel Xeon).", "r²SCAN single point with density of states (6 atoms, 192 k-points, 1,536-point k-mesh for the density of states): 6 s on 16 vCPUs (Intel Xeon).", "r²SCAN+SOC single point with density of states (6 atoms, 192 k-points, 1,536-point k-mesh for the density of states): 55 s on 16 vCPUs (Intel Xeon).", "Together these used 33 vCPU-minutes."]}}